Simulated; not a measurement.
{"formula": "PbO2", "space_group": "P4_2/mnm", "property": "plasma frequency and Fermi velocity", "method": {"name": "r²SCAN", "program": "The DFT code and BoltzTraP2 26.3.1", "known_error": "In our tests on 28 metals, its plasma frequencies missed the measured ones by 13% in the median and were mostly too high, most of all in the magnets Fe and FeSn, at 1.7 and 2.6 times the measured."}, "caution": "Some of these results are doubtful; see the notes after them.", "structure": {"cell": {"a": 4.985, "c": 3.405}, "sites": [["Pb", "2a", 0, 0, 0], ["O", "4f", 0.3073, 0.3073, 0]], "relaxed_in": "r²SCAN", "starting_structure": "a measured one from the Crystallography Open Database"}, "values": {"plasma_frequency_eV": null, "rms_fermi_velocity_1e5_m_per_s": null, "resistivity_times_mean_free_path_1e-16_ohm_m2": null}, "ground_state": {"method": "r²SCAN", "program": "dft", "energy_above_hull_meV_per_atom": 0, "magnetic_order": "none"}, "notes_on_the_results": {"notes": ["BoltzTraP2 interpolated the bands from 1470 irreducible k-points. The sums over the Fermi surface are at 300 K, without spin–orbit coupling. The plasma frequency is Drude's, unscreened. All electrons are taken to have one mean free path λ, which isn't calculated. Correlations that make electrons heavier are left out. The figures below failed a check, so they are only a guide, and aren't given as values.", "The plasma frequency is 0.65 eV in the ab plane and 0.71 along c, with a root mean square of 0.67. The root-mean-square velocity is 2.29 × 10⁵ m/s.", "The resistivity times λ is 336 × 10⁻¹⁶ Ω m² in the ab plane and 300 along c, with a harmonic mean of 323.", "These figures aren't settled: between the two densest k-meshes that were used, the lowest, the middle and the highest plasma frequency differ by 0.04, 0.04 and 0.07 eV, and their root mean square by 7%.", "These figures fail our check of the slopes at some points, where the interpolated ones are about 10% too shallow.", "The remaining notes are on the crystal's structure and ground state.", "The ground state's bands, in r²SCAN, touch or overlap only slightly, and that functional can close a real gap."]}, "run_times": {"this_property": ["r²SCAN single point with band energies, 5 runs (6 atoms, 504 k-points): from 6 s (bands at 100 k-points) to 11 s (bands at 320 k-points) on 4 vCPUs (AMD EPYC), summing to 43 s.", "r²SCAN single point with band energies, 2 runs (6 atoms, 504 k-points): 10 s (bands at 560 k-points) and 21 s (bands at 1,470 k-points) on 16 vCPUs (AMD EPYC).", "BoltzTraP2, band interpolation and Boltzmann transport, 4 runs (6 atoms, 3 bands): from 4 s (100 irreducible k-points) to 17 s (1,470 irreducible k-points) on 4 vCPUs (AMD EPYC), summing to 31 s.", "Together these used 13 vCPU-minutes."]}}